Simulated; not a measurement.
{"formula": "KAsClF3", "space_group": "P-1", "property": "spin–orbit splittings at the band edges", "method": {"name": "r²SCAN with spin–orbit coupling", "program": "dft", "known_error": "In our tests on 11 semiconductors with no atom heavier than tellurium, r²SCAN's split-off energies were typically 5% under the measured ones (in Carrier and Wei, arXiv:cond-mat/0403409), while its gaps are usually too narrow, and its spin splittings have had only one test against measurement (Sakano et al., arXiv:1205.3005)."}, "notes": ["The bands, and so the gap, were made self-consistent with spin–orbit coupling, with no atom moved.", "The crystal has an inversion, which with time reversal keeps every level twofold, so no band's spins are split.", "Coordinates of k are in the reciprocal axes of the conventional cell.", "The remaining notes are on the crystal's structure and ground state.", "The gap of a halide in r²SCAN is typically 25 to 35% too narrow, by our tests."], "structure": {"cell": {"a": 4.546, "b": 7.243, "c": 8.028, "alpha": 111.26, "beta": 99.49, "gamma": 104.8}, "sites": [["K", "2i", 0.036, 0.3375, 0.1893], ["As", "2i", 0.3335, 0.1578, 0.7118], ["Cl", "2i", 0.4339, 0.7655, 0.5794], ["F", "2i", 0.2665, 0.1187, 0.9125], ["F", "2i", 0.2551, 0.7503, 0.1815], ["F", "2i", 0.35, 0.4262, 0.8087]], "relaxed_in": "r²SCAN", "starting_structure": "a calculated one from the Open Quantum Materials Database"}, "values": {"r²SCAN_gap_without_the_coupling_eV": 4.95, "r²SCAN_gap_with_the_coupling_eV": 4.94, "valence_top_at": "zone-boundary point k = (0, 0, 0.5)", "conduction_bottom_at": "near k = (0.52, −0.37, 0.31)", "valence_spin_splitting_meV": 0, "valence_spin_splitting_coefficient_α_eV_Å": 0, "conduction_spin_splitting_meV": 0, "conduction_spin_splitting_coefficient_α_eV_Å": 0}, "ground_state": {"method": "r²SCAN", "program": "dft", "energy_above_hull_meV_per_atom": 0, "magnetic_order": "none"}, "notes_on_the_results": {"notes": ["Without the coupling, neither edge is a threefold level that lies clear of the other bands, so no split-off energy is given."]}, "run_times": {"this_property": ["r²SCAN+SOC single point with band energies (12 atoms, 45 k-points, with a search for the band edges over many further k-points): 11 s on 16 vCPUs (AMD EPYC)."]}}